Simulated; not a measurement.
{"formula": "Fe3PtO", "space_group": "Pm-3m", "property": "magnetic moments under pressure", "method": {"name": "r²SCAN, from cells of slightly less and more volume with the shape and atoms relaxed, at 0 K", "program": "dft", "known_error": "In our tests of r²SCAN on three strongly magnetic metals, the net moment's fall with pressure was within 12% of the measured one in two of them, but three times too small in YFe₂, and in 29 crystals whose d ln m/d ln V was 1 or more, another meta-GGA found no magnetic order in half, and typically differed by a factor of two in the rest."}, "notes": ["The values leave out spin–orbit coupling.", "The remaining notes are on the crystal's structure and ground state.", "r²SCAN can give a metal moments that are too large, or that the real one lacks, and can choose the wrong order."], "caution": "Some of these results are doubtful; see the notes after them.", "values": {"log_moment_slope_with_log_volume": null, "hydrostatic_bulk_modulus_GPa": 148}, "structure": {"cell": {"a": 3.938}, "sites": [["Fe", "3c", 0, 0.5, 0.5], ["Pt", "1a", 0, 0, 0], ["O", "1b", 0.5, 0.5, 0.5]], "relaxed_in": "r²SCAN", "starting_structure": "a calculated one from the Alexandria database"}, "ground_state": {"method": "r²SCAN", "program": "dft", "energy_above_hull_meV_per_atom": 317, "magnetic_order": "ferromagnetic"}, "notes_on_the_results": {"notes": ["With 2% less and more volume (steps of 0.02 in ln V), and the shape and atoms relaxed, in the same magnetic order, the pressure changes by +2.82 and −3.12 GPa, which is a bulk modulus of 148 GPa.", "The integral of the spin density's size, which is 2.19 μB per atom, changes by −1.78% when squeezed and by +1.07% when stretched. Those make no single slope, as where the spin state changes. The squeezed side alone gives a d ln m/d ln V of 0.89 and the stretched side 0.53, and neither counts as a result.", "In this method a strain lowers the structure's energy, so it is mechanically unstable, and these results are for it with its symmetry kept."]}, "run_times": {"this_property": ["r²SCAN relaxation in a fixed cell, 3 runs (5 atoms, 1,458 k-points, spin-polarised, 1 step): 11 to 13 s each on 4 vCPUs (AMD EPYC), summing to 36 s."]}}